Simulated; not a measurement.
{"formula": "Y6AuTe2", "space_group": "Pnma", "property": "Mössbauer parameters", "of": {"nucleus": "197Au"}, "method": {"name": "r²SCAN+rVV10", "program": "dft", "known_error": "Those of linear gold(I) were 11 to 38% too small, and those of square-planar gold(III) up to 1.9 mm/s off, most of all where the measured one is near zero. These runs use the DFT code's usual PAW data, as the ground state did."}, "notes": ["The hyperfine field rests on the calculated magnetic order, leaves out its orbital and dipolar parts, which can be as large, and isn't given as a value. It has hardly been tested at this nucleus, and may be several times off.", "Spin–orbit coupling is left out, which can move the gradients at and beside Au and Te. In our tests it moved some heavy elements' by next to nothing, and Bi's in Bi₂Se₃ by over half.", "The gradients are those of the magnetic state, whose order, uneven filling of the orbitals or slight distortion can give a site a gradient or an asymmetry that the structure's symmetry forbids.", "The line was fitted to shifts from −1.47 to +2.45 mm/s, so one outside that range may be further off."], "caution": "The crystal's structure or ground state is in some doubt; see the notes after the results.", "structure": {"cell": {"a": 21.76, "b": 4.069, "c": 11.573}, "sites": [["Y", "4c", 0.0055, 0.25, 0.113], ["Y", "4c", 0.11, 0.25, 0.8083], ["Y", "4c", 0.1595, 0.25, 0.5279], ["Y", "4c", 0.2647, 0.25, 0.2447], ["Y", "4c", 0.358, 0.25, 0.5645], ["Y", "4c", 0.4737, 0.25, 0.8787], ["Au", "4c", 0.4247, 0.25, 0.1285], ["Te", "4c", 0.124, 0.25, 0.268], ["Te", "4c", 0.236, 0.25, 0.9589]], "relaxed_in": "r²SCAN+rVV10", "starting_structure": "a calculated one from the Materials Cloud three-dimensional crystals database, as copied in the data set Massive Atomic Diversity"}, "values": {"sites": {"Au": {"isomer_shift_mm_per_s": null, "quadrupole_splitting_mm_per_s": 2.49, "Vzz_1e21_V_per_m2": 23.2, "asymmetry": 0.29, "Vzz_axis": "along b", "contact_hyperfine_field_T": null}}}, "ground_state": {"method": "r²SCAN+rVV10", "program": "dft", "energy_above_hull_meV_per_atom": 0, "magnetic_order": "ferromagnetic"}, "notes_on_the_results": {"notes": ["The parameters are for atoms at rest. Velocities are for the γ ray of 77.3 keV. The splitting has the sign of eQVzz, for the ground level's tabulated quadrupole moment Q of +547 mb (Stone, IAEA, INDC(NDS)-0833, 2021).", "At Au the isomer shift comes out as +6.58 mm/s.", "At Au, a coarser mesh of k-points changes the quadrupole splitting by 0.15 mm/s.", "At Au the calculation gives a contact hyperfine field of −3.0 T, counted as positive along the crystal's net spin moment.", "By Löwdin's projections in the DFT code, Au's d orbitals hold 9.50 electrons, and dxy + dx²−y² − (dxz + dyz)/2 − dz² is +0.01, with z along the axis of Vzz. These counts move charge from anions to cations, so they compare only between sites with like neighbours, and to about 0.03 electron. A positive imbalance makes Vzz more positive, but uneven p orbitals, which aren't counted, often outweigh it.", "The isomer shift is against a source in Pt, from the density at the nucleus by a straight line that is fitted to the measured shifts of 12 sites. It misses those by nearly a fifth of their range, so the shift isn't given as a value.", "The remaining notes are on the crystal's structure and ground state.", "Learned potentials relaxed some other structures of this formula and put them higher, and DFT didn't calculate them, so one may still be lower.", "DFT often gives a metal weak moments that the real one lacks, so this one's may not be real."]}, "run_times": {"this_property": ["r²SCAN+rVV10 single point with electric field gradients (36 atoms, 108 k-points, spin-polarised): 10 min on 16 vCPUs (Intel Xeon).", "r²SCAN+rVV10 single point with electric field gradients on a coarser k-mesh as a check (36 atoms, 60 k-points, spin-polarised): 6.0 min on 16 vCPUs (Intel Xeon).", "r²SCAN+rVV10 single point (36 atoms, 96 k-points, spin-polarised): 8.1 min on 16 vCPUs (AMD EPYC).", "Together these used 6.5 vCPU-hours."]}}